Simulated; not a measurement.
{"material": "amorphous SiO₂/largely crystalline HfO₂ with an oxide layer of 50% Tb and 50% Tm", "family": "dipole layers between amorphous silica and largely crystalline hafnia", "design": {"dopant": "Tb", "codopant": "Tm", "share": 50}, "added_cations_1e14_per_cm2": {"Tb": 3.63, "Tm": 3.63}, "method": "Learned potentials made this structure. NEP89 quenched the two films, and PET-MAD relaxed them, and then, with every mass set to 25 u, melted the middle of the stack at 5000 K, held it at 3200 K for 4.5 ps, cooled it to 1400 K in 9 ps and then to 100 K, and relaxed it. r²SCAN in our DFT code at 500 eV (PAW, Γ point, dipole correction) then relaxed it for up to 12 steps, towards 0.12 eV/Å. Atoms tagged 0 stayed where the potentials put them, and those tagged 2 moved as one body. The undoped stacks' and crystalline oxides' values were calculated beforehand in our DFT code, with the same PAW files. A threshold shift is the vacuum step of a blank, which is the same stack with a layer of HfO₂, less this stack's. The learned potential is poor for open 4f shells, so it melted Y in place of Tb, and only the DFT relaxation tells the two apart. There Tb is trivalent, with its 4f electrons held in the core, so their levels are left out of the gap. The learned potential is poor for open 4f shells, so it melted Lu in place of Tm, and only the DFT relaxation tells the two apart. There Tm is trivalent, with its 4f electrons held in the core, so their levels are left out of the gap.", "check_against_measurements": "This method missed its check: for six elements, differences between mean shifts were 0.32 V off, where 0.25 was allowed and predicting no change gives 0.44. That supports a large change's direction, and not its size. The other quantities are unchecked. No measured shift was compared for Tb. No measured shift was compared for Tm.", "limits": "There is no silicon channel, gate metal or fixed charge, and the layer was put at the interface by hand. The potentials have no explicit long-range electrostatics. PET-MAD's energies favour large dipoles more than r²SCAN's do, so it probably exaggerates differences between layers. The slab's free faces can set its gap. The melt's height is fixed by an assumed volume for each oxide, which the added thickness mostly repeats.", "note": "This is one small glass. Its step scatters from glass to glass by 0.6 to 1.2 V, depending on the layer, so only the mean of many is a prediction. A state's shares are as our DFT code divides it among the atoms, and another division would give other shares.", "caution": "Some of these results are doubtful; see the notes after them.", "zero_of_the_shifts": "The blank only adds HfO₂ to HfO₂, which should shift nothing, yet its vacuum step lies 0.26 ± 0.05 V from that of the stack with no layer, for an unknown cause. So the zero of these shifts is unsure by about that much, and those from the blank were mostly more negative than the measured ones.", "threshold_shift_of_all_cells_V": {"mean": -0.295, "standard_error": 0.077, "cells": 128, "mean_from_the_stack_with_no_layer": -0.03}, "r2SCAN": {"vacuum_step_hafnia_less_silica_eV": -1.937, "slab_gap_eV": 3.867, "highest_filled_state_shares": {"O": 0.95, "Si": 0.03, "Hf": 0.01, "Tb": 0.01, "Tm": 0.0}, "lowest_empty_state_shares": {"O": 0.39, "Si": 0.0, "Hf": 0.61, "Tb": 0.0, "Tm": 0.0}, "threshold_shift_V": 0.938, "largest_force_left_eV_per_angstrom": 0.377, "dopants": {"Tb": {"effective_coordination_number": 5.35, "oxygen_bond_angstrom": 2.244, "share_of_its_oxygens_on_Si": 0.52, "share_of_its_oxygens_on_Hf": 0.52}, "Tm": {"effective_coordination_number": 5.05, "oxygen_bond_angstrom": 2.228, "share_of_its_oxygens_on_Si": 0.29, "share_of_its_oxygens_on_Hf": 0.71}}, "Si_O_Si_bridges": 41, "oxygens_on_one_Si": 14, "O_O_bonds": 0}, "structure_from_the_learned_potentials": {"cell_angstrom": [10.5, 10.5, 29.0], "elements": "O O Si Si Si Si O Si O O O Si O O O O O O O O Si Si Si Si O O O O O O O Si O O O O O O Si O Si O O O Si Si Si Si O O Si Si Si O O O Si O O O O O O Si Si Si O O O O O O Hf O O O Hf O Hf O O Hf Hf O Hf O O O O Hf O Hf Hf O O O O O O O O O O O O O O O O Hf O O Hf Hf O Hf O O O O Hf Hf Hf O Hf Hf Hf Hf O O O O O O Hf O O O O Hf Hf O O Hf Tb O Tb O O Tb Tm O O O Tm Tm O O Tm O Tb O O O", "tags": "01000011111001110101001001000010001001101101101111101111101100010011000011211122222122212221112211222121211111121222211212121221121122211211212111111111111111111111", "positions_angstrom": [[1.488, 1.186, 6.867], [3.676, 1.384, 9.969], [5.208, 3.607, 6.212], [2.001, 6.512, 8.432], [0.108, 1.765, 7.562], [2.524, 10.424, 6.642], [2.131, 8.467, 13.451], [8.612, 2.446, 12.897], [1.07, 0.507, 14.06], [9.934, 3.144, 13.471], [8.926, 1.702, 11.457], [10.142, 4.735, 7.862], [2.964, 9.984, 8.16], [9.112, 7.622, 9.613], [4.774, 9.508, 10.03], [2.059, 9.564, 16.031], [0.076, 7.246, 5.068], [0.391, 6.185, 13.872], [6.92, 10.474, 6.08], [7.606, 3.655, 12.467], [5.449, 0.636, 6.414], [6.545, 5.991, 6.353], [4.247, 1.555, 11.484], [3.738, 6.014, 6.076], [5.057, 3.62, 7.828], [6.578, 3.922, 10.007], [7.717, 6.801, 5.597], [5.443, 2.107, 5.735], [2.614, 6.814, 5.244], [1.752, 9.341, 5.71], [2.145, 7.099, 9.902], [5.653, 4.68, 8.891], [9.348, 0.839, 7.053], [1.266, 7.563, 7.436], [3.256, 0.876, 12.619], [9.539, 5.99, 7.041], [3.376, 6.123, 7.661], [3.041, 5.321, 12.408], [9.031, 6.147, 10.241], [9.103, 8.836, 6.183], [5.811, 9.692, 11.295], [0.078, 1.809, 9.186], [10.342, 3.314, 7.082], [9.775, 10.087, 10.21], [6.909, 4.639, 11.451], [9.23, 7.217, 5.997], [1.734, 1.496, 12.984], [5.284, 8.18, 16.538], [4.39, 5.098, 9.916], [9.248, 4.862, 9.262], [10.174, 1.119, 10.617], [4.172, 0.146, 9.039], [4.216, 4.739, 11.499], [7.612, 6.004, 10.973], [10.022, 6.19, 11.568], [9.896, 8.383, 13.011], [9.589, 6.802, 13.102], [7.96, 9.428, 8.277], [0.983, 1.369, 11.554], [7.317, 9.294, 10.829], [6.523, 4.466, 5.786], [3.907, 4.44, 5.648], [3.986, 0.092, 5.894], [8.525, 9.139, 9.765], [1.427, 7.761, 5.82], [8.323, 10.082, 6.851], [5.591, 5.172, 12.25], [4.213, 3.123, 11.865], [5.176, 6.732, 5.886], [1.083, 5.178, 8.472], [6.45, 5.825, 8.004], [5.37, 0.556, 8.033], [9.625, 9.142, 17.474], [9.613, 2.704, 19.349], [7.592, 4.161, 22.11], [0.519, 8.088, 18.488], [5.203, 1.133, 16.848], [9.435, 5.732, 20.154], [7.592, 7.942, 23.489], [0.597, 6.695, 21.907], [4.092, 4.167, 22.119], [5.842, 5.277, 22.393], [4.09, 7.945, 23.494], [5.706, 0.394, 20.112], [5.842, 0.033, 22.401], [0.592, 4.166, 22.119], [9.342, 1.396, 23.882], [2.079, 2.574, 19.297], [2.341, 1.401, 23.889], [4.092, 2.697, 23.513], [5.842, 1.398, 23.879], [0.872, 6.626, 19.777], [7.56, 6.581, 19.811], [0.577, 0.236, 18.102], [2.342, 9.093, 23.926], [2.342, 3.845, 23.932], [8.134, 6.432, 13.671], [2.029, 2.873, 13.82], [9.338, 3.841, 23.931], [0.595, 9.42, 22.109], [4.084, 1.448, 21.926], [8.446, 8.186, 18.957], [2.34, 6.65, 23.872], [4.25, 1.854, 15.366], [7.59, 1.443, 21.924], [9.266, 0.025, 20.288], [4.542, 2.926, 18.49], [5.827, 5.498, 20.272], [6.757, 7.472, 16.66], [7.434, 9.872, 19.615], [5.793, 4.751, 15.729], [4.08, 6.696, 21.908], [7.404, 6.013, 15.447], [0.594, 7.943, 23.494], [5.844, 9.089, 23.921], [2.342, 0.039, 22.407], [7.592, 9.416, 22.103], [3.709, 0.546, 18.008], [2.515, 4.012, 16.274], [4.09, 9.42, 22.109], [3.874, 1.451, 19.82], [0.592, 2.696, 23.514], [5.838, 4.284, 17.702], [9.343, 6.646, 23.861], [0.364, 1.359, 19.788], [9.342, 5.277, 22.393], [2.342, 5.283, 22.398], [4.389, 6.956, 19.727], [10.251, 2.706, 16.51], [5.845, 3.843, 23.932], [2.597, 7.817, 19.915], [2.348, 0.194, 20.276], [5.84, 6.649, 23.86], [0.594, 1.448, 21.926], [7.592, 2.694, 23.51], [2.456, 5.317, 20.211], [8.925, 4.977, 16.008], [9.341, 9.086, 23.919], [0.862, 5.279, 18.187], [0.519, 9.014, 14.612], [9.343, 0.033, 22.402], [4.516, 7.572, 15.277], [7.59, 6.69, 21.905], [2.617, 4.27, 18.33], [2.415, 9.26, 18.281], [4.417, 8.169, 17.935], [0.377, 4.267, 14.938], [5.688, 0.836, 11.602], [7.941, 1.577, 14.076], [1.727, 6.971, 11.96], [8.493, 1.536, 16.065], [7.492, 5.198, 18.268], [7.883, 10.462, 17.761], [5.459, 9.802, 16.105], [3.832, 3.776, 14.628], [1.267, 1.124, 16.196], [9.929, 10.478, 15.839], [4.241, 5.523, 18.166], [9.481, 4.292, 18.075], [6.72, 2.479, 17.069], [3.94, 9.344, 14.171], [6.13, 8.103, 19.96], [9.871, 7.965, 15.942], [5.284, 8.925, 12.576]]}, "structure_after_r2SCAN": {"cell_angstrom": [10.5, 10.5, 29.0], "elements": "O O Si Si Si Si O Si O O O Si O O O O O O O O Si Si Si Si O O O O O O O Si O O O O O O Si O Si O O O Si Si Si Si O O Si Si Si O O O Si O O O O O O Si Si Si O O O O O O Hf O O O Hf O Hf O O Hf Hf O Hf O O O O Hf O Hf Hf O O O O O O O O O O O O O O O O Hf O O Hf Hf O Hf O O O O Hf Hf Hf O Hf Hf Hf Hf O O O O O O Hf O O O O Hf Hf O O Hf Tb O Tb O O Tb Tm O O O Tm Tm O O Tm O Tb O O O", "tags": "01000011111001110101001001000010001001101101101111101111101100010011000011211122222122212221112211222121211111121222211212121221121122211211212111111111111111111111", "positions_angstrom": [[1.488, 1.186, 6.867], [3.755, 1.439, 9.924], [5.208, 3.607, 6.212], [2.001, 6.512, 8.432], [0.108, 1.765, 7.562], [2.524, 10.424, 6.642], [2.239, 8.367, 13.261], [8.579, 2.242, 12.807], [1.426, 0.378, 13.999], [9.896, 2.528, 13.71], [9.003, 1.531, 11.403], [10.142, 4.735, 7.862], [2.964, 9.984, 8.16], [9.176, 7.547, 9.522], [4.806, 9.502, 10.004], [2.147, 9.276, 15.849], [0.076, 7.246, 5.068], [0.481, 5.877, 13.715], [6.92, 10.474, 6.08], [7.976, 3.684, 12.309], [5.449, 0.636, 6.414], [6.545, 5.991, 6.353], [4.429, 1.513, 11.393], [3.738, 6.014, 6.076], [5.057, 3.62, 7.828], [6.606, 3.883, 9.974], [7.717, 6.801, 5.597], [5.443, 2.107, 5.735], [2.614, 6.814, 5.244], [1.752, 9.341, 5.71], [2.205, 7.101, 9.88], [5.653, 4.68, 8.891], [9.348, 0.839, 7.053], [1.266, 7.563, 7.436], [3.436, 0.75, 12.451], [9.539, 5.99, 7.041], [3.376, 6.123, 7.661], [3.21, 5.209, 12.47], [9.05, 6.09, 10.172], [9.103, 8.836, 6.183], [5.919, 9.648, 11.213], [0.113, 1.79, 9.181], [10.342, 3.314, 7.082], [9.878, 9.971, 10.101], [7.048, 4.59, 11.39], [9.23, 7.217, 5.997], [1.918, 1.339, 12.822], [5.422, 7.944, 16.287], [4.444, 5.097, 9.964], [9.218, 4.786, 9.218], [10.252, 0.982, 10.547], [4.172, 0.146, 9.039], [4.37, 4.677, 11.53], [7.622, 6.007, 10.898], [10.064, 6.003, 11.457], [10.053, 8.145, 12.863], [9.688, 6.587, 13.016], [7.96, 9.428, 8.277], [1.069, 1.138, 11.476], [7.415, 9.193, 10.791], [6.523, 4.466, 5.786], [3.907, 4.44, 5.648], [3.986, 0.092, 5.894], [8.595, 9.058, 9.706], [1.427, 7.761, 5.82], [8.323, 10.082, 6.851], [5.762, 5.035, 12.291], [4.409, 3.049, 11.89], [5.176, 6.732, 5.886], [1.083, 5.178, 8.472], [6.45, 5.825, 8.004], [5.37, 0.556, 8.033], [9.771, 8.962, 17.227], [9.716, 2.44, 19.23], [7.766, 3.746, 21.767], [0.626, 7.809, 18.251], [5.41, 0.916, 16.624], [9.594, 5.392, 19.805], [7.767, 7.527, 23.146], [0.771, 6.28, 21.564], [4.266, 3.752, 21.776], [6.017, 4.863, 22.05], [4.265, 7.53, 23.152], [5.815, 0.055, 19.73], [6.017, -0.381, 22.058], [0.766, 3.751, 21.776], [9.516, 0.981, 23.538], [2.214, 2.237, 19.005], [2.515, 0.986, 23.546], [4.266, 2.282, 23.17], [6.017, 0.983, 23.536], [1.028, 6.3, 19.447], [7.737, 6.31, 19.469], [0.729, -0.054, 17.852], [2.517, 8.678, 23.583], [2.516, 3.431, 23.589], [8.245, 6.237, 13.615], [2.16, 2.778, 13.507], [9.513, 3.426, 23.588], [0.769, 9.005, 21.766], [4.259, 1.033, 21.583], [8.582, 7.926, 18.669], [2.515, 6.236, 23.529], [4.411, 1.548, 15.121], [7.765, 1.028, 21.581], [9.45, -0.314, 19.966], [4.712, 2.612, 18.265], [6.033, 5.072, 19.851], [6.891, 7.257, 16.406], [7.586, 9.59, 19.306], [5.936, 4.488, 15.595], [4.254, 6.281, 21.566], [7.593, 5.69, 15.379], [0.768, 7.528, 23.151], [6.018, 8.674, 23.578], [2.516, -0.376, 22.064], [7.766, 9.001, 21.76], [3.752, 0.333, 17.621], [2.691, 3.601, 16.019], [4.265, 9.005, 21.766], [3.999, 1.104, 19.498], [0.766, 2.281, 23.17], [6.011, 4.018, 17.586], [9.518, 6.231, 23.518], [0.489, 1.083, 19.497], [9.516, 4.862, 22.05], [2.516, 4.868, 22.055], [4.552, 6.612, 19.411], [10.566, 2.454, 16.457], [6.02, 3.428, 23.589], [2.755, 7.427, 19.629], [2.517, -0.179, 19.958], [6.015, 6.234, 23.516], [0.768, 1.033, 21.583], [7.766, 2.279, 23.166], [2.592, 4.93, 19.908], [9.112, 4.532, 15.764], [9.515, 8.672, 23.576], [1.047, 4.992, 17.839], [0.633, 8.911, 14.424], [9.518, -0.382, 22.059], [4.559, 7.408, 15.063], [7.765, 6.275, 21.562], [2.756, 3.936, 18.047], [2.554, 8.934, 18.029], [4.587, 7.886, 17.707], [0.596, 3.974, 14.784], [5.874, 0.812, 11.439], [7.622, 1.484, 13.85], [1.802, 6.8, 11.915], [8.732, 1.482, 15.654], [7.702, 5.075, 17.81], [8.017, 10.233, 17.509], [5.613, 9.572, 15.94], [4.084, 3.541, 14.388], [1.626, 0.945, 16.118], [10.066, 10.333, 15.584], [4.342, 5.215, 17.847], [9.658, 3.979, 17.858], [6.936, 2.281, 16.886], [4.012, 9.288, 14.061], [6.269, 7.743, 19.719], [10.01, 7.78, 15.712], [5.406, 8.921, 12.511]]}, "notes_on_the_results": {"known_limit": "Where our DFT code holds a lanthanide's 4f shell in the core, it uses pslibrary's PAW files with an added f projector. That projector was set by agreement with VASP, so a repeat in VASP isn't wholly independent. "}, "run_times": ["melt and quench of 2 cells with the learned potential PET-MAD, 64 runs (164 atoms): 1,967 to 5,433 s each on 4 vCPUs (AMD EPYC, Intel Xeon).", "r²SCAN relaxation in our DFT code, 128 runs (164 atoms): 155 to 978 s each on 16 vCPUs (AMD EPYC, Intel Xeon).", "HSE06 single point in our DFT code, 4 runs (164 atoms): 608 to 1,750 s each on 16 vCPUs (AMD EPYC, Intel Xeon)."]}